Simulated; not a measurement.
{"formula": "Pd2Zn3Al2", "space_group": "C2/m", "property": "optical response and colour of a metal", "method": {"name": "r²SCAN", "program": "dft", "known_error": "In our tests on 21 metals, its reflectance near 633 nm missed the measured one by 4 percentage points in the median, but by 19 to 28 in copper, TiN and AuAl₂, and in an earlier test by 38 in VN."}, "notes": ["The spectrum is that of independent particles, without local fields or spin–orbit coupling. The free electrons' damping isn't calculated, but taken as 0.1 eV. The transitions between bands are smeared by 0.1 eV, and their lifetimes, which would smooth peaks and dips, are left out.", "A reflectance is a flat surface's at normal incidence, and the colour is that of its mirror reflection in daylight. They and ε are means over polarisations. The film is free-standing and has that mean ε, and the sunlight is AM1.5G. The sphere is far smaller than the wavelength, and a value for a range is a mean over photon energy.", "The lowest plasmon is taken as the first energy at which ε₁ rises through zero with an ε₂ under 2, or under 5 if that zero is sharp. The strongest peak of energy loss can lie far higher. Over 8 eV ε₁ often grazes zero, so the plasmon can be many eV wide, and another zero could have counted. Its energy hasn't been tested against measurement."], "structure": {"cell": {"a": 8.796, "b": 3.567, "c": 6.342, "beta": 95.59}, "sites": [["Pd", "4i", 0.4208, 0, 0.2905], ["Zn", "2a", 0, 0, 0], ["Zn", "4i", 0.2889, 0, 0.8648], ["Al", "4i", 0.1366, 0, 0.4201]], "relaxed_in": "r²SCAN", "starting_structure": "a calculated one from the Alexandria database"}, "values": {"unscreened_plasma_energy_of_free_electrons_eV": 6.02, "least_unscreened_plasma_energy_over_polarisations_eV": 4.83, "polarisation_of_plasmon_and_onset": "in the direction in which the crystal conducts best", "lowest_plasmon_eV": 15.93, "interband_onset_eV": null, "reflectance_percent": {"450 nm": 56, "550 nm": 60, "633 nm": 61, "650 nm": 62}, "permittivity_at_633_nm": {"ε1": -5.9, "ε2": 22}, "interband_ε2": {"0.5 eV": 33, "0.75 eV": 32, "1 eV": 33, "1.25 eV": 30, "1.5 eV": 29, "2 eV": 21, "3 eV": 13, "5 eV": 7.8}, "plasmonic_quality_−ε1/ε2_at_633_nm": 0.27, "colour_CIELAB": {"L*": 82, "a*": 0, "b*": 3, "C*": 3}, "sunlight_absorbed_by_an_opaque_piece_percent": 36, "daylight_through_a_10_nm_film_percent": 22, "width_of_hyperbolic_range_eV": 0.0, "absorption_of_a_small_sphere_in_water_um2_per_um3": {"400 to 700 nm": 15, "700 to 1350 nm": 4.3}, "mean_interband_ε2_from_800_to_2500_nm": 31}, "ground_state": {"method": "r²SCAN", "program": "dft", "energy_above_hull_meV_per_atom": 51, "magnetic_order": "none"}, "notes_on_the_results": {"notes": ["The free electrons' plasma energy is 6.02 eV (7.1 along b, 5.9 at 13° from c and 4.8 at 19° from a). The plasmon is given for light polarised in the direction in which the crystal conducts best. With the transitions between bands, the lowest plasmon lies at 15.93 eV, where that polarisation's ε₁ rises through zero and ε₂, with the free electrons' part, is 0.93.", "For light polarised in the direction in which the crystal conducts best, the ε₂ of the transitions between bands is already over 1 at 0.3 eV, the lowest energy that is looked at, so no onset is given. A clear window, in which it stays under 1 just above the plasmon, is looked for only where the plasmon lies under 5 eV.", "At 633 nm, by axis, ε is −10 + 21i along c, −8.4 + 22i along b and 0.87 + 23i perpendicular to the bc plane. Depending on the polarisation, the reflectance runs from 56 to 65%, a contrast of 9 points.", "The absorption of a small sphere of it in water has no strong, clear peak between 0.5 and 5 eV, but rises to 70 μm² per μm³ by 5 eV. The sphere's plasmon needs ε₁ near −3.5 and a small ε₂.", "From 0.85 eV to 1.55 eV, ε₁ is negative for one polarisation and positive for another, and that is the widest of several such stretches. But to count as hyperbolic it has to be larger in size than ε₂ in both, and no such range is 0.05 eV wide. Within that stretch it comes nearest at 1.16 eV, where ε is −26 + 25i along b and 6.8 + 32i at 34° from a."]}, "run_times": {"this_property": ["r²SCAN single point with independent-particle optics (7 atoms, 576 k-points, 82 bands, k·p interpolation between the k-points): 87 s on 4 vCPUs (AMD EPYC)."]}}